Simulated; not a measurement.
{"material": "amorphous SiO₂/largely crystalline HfO₂ with an oxide layer of 75% Mo and 25% Ba", "family": "dipole layers between amorphous silica and largely crystalline hafnia", "design": {"dopant": "Mo", "codopant": "Ba", "share": 25}, "added_cations_1e14_per_cm2": {"Ba": 1.81, "Mo": 5.44}, "method": "Learned potentials made this structure. NEP89 quenched the two films, and PET-MAD relaxed them, and then, with every mass set to 25 u, melted the middle of the stack at 5000 K, held it at 3200 K for 4.5 ps, cooled it to 1400 K in 9 ps and then to 100 K, and relaxed it. r²SCAN at 500 eV (PAW, Γ point, dipole correction) then relaxed it for up to 12 steps, towards 0.12 eV/Å. Atoms tagged 0 stayed where the potentials put them, and those tagged 2 moved as one body. The undoped stacks' and crystalline oxides' values were calculated beforehand in the DFT code, with the same PAW files. A threshold shift is the vacuum step of a blank, which is the same stack with a layer of HfO₂, less this stack's.", "check_against_measurements": "This method missed its check: for six elements, differences between mean shifts were 0.32 V off, where 0.25 was allowed and predicting no change gives 0.44. That supports a large change's direction, and not its size. The other quantities are unchecked. No measured shift was compared for Ba. No measured shift was compared for Mo.", "limits": "There is no silicon channel, gate metal or fixed charge, and the layer was put at the interface by hand. The potentials have no explicit long-range electrostatics. PET-MAD's energies favour large dipoles more than r²SCAN's do, so it probably exaggerates differences between layers. The slab's free faces can set its gap. The melt's height is fixed by an assumed volume for each oxide, which the added thickness mostly repeats.", "note": "This is one small glass. Its step scatters from glass to glass by 0.6 to 1.2 V, depending on the layer, so only the mean of many is a prediction. A state's shares are as the DFT code divides it among the atoms, and another division would give other shares.", "zero_of_the_shifts": "The blank only adds HfO₂ to HfO₂, which should shift nothing, yet its vacuum step lies 0.26 ± 0.05 V from that of the stack with no layer, for an unknown cause. So the zero of these shifts is unsure by about that much, and those from the blank were mostly more negative than the measured ones.", "threshold_shift_of_all_cells_V": {"mean": -0.727, "standard_error": 0.089, "cells": 125, "mean_from_the_stack_with_no_layer": -0.458}, "r2SCAN": {"vacuum_step_hafnia_less_silica_eV": 0.234, "slab_gap_eV": 1.961, "highest_filled_state_shares": {"O": 0.95, "Si": 0.0, "Hf": 0.05, "Mo": 0.0, "Ba": 0.0}, "lowest_empty_state_shares": {"O": 0.38, "Si": 0.02, "Hf": 0.0, "Mo": 0.59, "Ba": 0.01}, "threshold_shift_V": -2.011, "largest_force_left_eV_per_angstrom": 0.355, "dopants": {"Ba": {"effective_coordination_number": 6.0, "oxygen_bond_angstrom": 2.727, "share_of_its_oxygens_on_Si": 0.21, "share_of_its_oxygens_on_Hf": 0.36}, "Mo": {"effective_coordination_number": 3.97, "oxygen_bond_angstrom": 1.794, "share_of_its_oxygens_on_Si": 0.22, "share_of_its_oxygens_on_Hf": 0.44}}, "Si_O_Si_bridges": 44, "oxygens_on_one_Si": 8, "O_O_bonds": 0}, "structure_from_the_learned_potentials": {"cell_angstrom": [10.5, 10.5, 31.0], "elements": "O O Si O Si Si Si O O O O Si O O O O O O O Si O Si O Si O Si Si O O Si O Si O O O O O Si O O Si O Si Si O O Si O O O O Si Si O O O Si O Si O O O O O O O O Si O Si Si O O O O O Hf O O Hf Hf Hf O O Hf O O O O O Hf O O Hf Hf Hf Hf O O O O O Hf O Hf O O O Hf O O O O O O O Hf Hf Hf Hf Hf O Hf Hf O O O O O O Hf O O Hf O O O Hf O O Hf O O O O O Mo O O O O Mo Mo O O Mo O Ba O O O O O O O O O Mo O O Ba Mo", "tags": "1010111001001001011010101001001001000011101110100000010011100111011000101121211111112112222112121211112112212112222211111121211111112111122111111111111111111111111111111111", "positions_angstrom": [[3.357, 1.378, 10.173], [4.858, 1.587, 7.737], [6.054, 6.297, 10.259], [4.294, 5.002, 6.815], [1.402, 4.704, 10.714], [2.249, 1.907, 11.306], [1.563, 0.612, 13.775], [9.667, 4.363, 6.219], [8.791, 8.791, 8.363], [2.352, 3.511, 11.245], [9.619, 6.216, 7.883], [8.195, 3.984, 6.84], [2.515, 8.274, 11.059], [8.882, 0.385, 5.268], [7.023, 5.058, 6.484], [0.316, 4.133, 9.634], [2.601, 3.229, 6.004], [2.707, 1.37, 12.787], [8.902, 2.656, 10.668], [2.325, 1.642, 6.104], [8.902, 3.473, 15.695], [7.65, 1.052, 6.114], [1.181, 7.259, 13.25], [9.894, 7.629, 8.619], [0.31, 1.646, 13.989], [5.708, 5.776, 7.072], [1.197, 8.036, 6.343], [9.117, 6.882, 12.562], [0.794, 8.129, 7.941], [0.125, 5.529, 6.789], [7.266, 7.34, 10.619], [8.999, 10.402, 8.368], [2.305, 1.253, 7.707], [5.827, 7.635, 15.936], [0.942, 1.291, 5.362], [7.701, 0.554, 7.666], [5.988, 5.991, 8.66], [3.509, 1.893, 8.614], [3.434, 8.437, 13.583], [8.583, 6.1, 16.601], [3.277, 7.19, 10.091], [0.524, 9.231, 5.491], [8.784, 5.081, 15.351], [2.1, 8.435, 12.652], [0.538, 5.144, 12.002], [8.339, 3.732, 8.437], [0.004, 6.19, 13.105], [3.242, 3.494, 8.624], [4.696, 9.592, 7.18], [5.389, 7.23, 6.41], [7.774, 2.646, 6.061], [4.857, 0.524, 6.479], [4.173, 8.086, 7.088], [8.634, 5.24, 10.528], [3.883, 7.493, 8.582], [3.593, 0.827, 5.495], [9.203, 3.951, 9.783], [0.867, 6.224, 16.71], [8.734, 6.767, 11.009], [1.544, 5.079, 7.449], [6.196, 0.616, 5.58], [0.723, 1.42, 11.055], [4.679, 6.905, 10.833], [9.97, 7.454, 10.214], [0.556, 6.672, 5.722], [9.184, 0.232, 9.925], [2.302, 5.891, 10.079], [10.387, 0.167, 5.848], [2.803, 8.039, 6.227], [2.924, 4.26, 7.219], [9.593, 1.261, 11.1], [10.269, 0.291, 7.458], [5.064, 2.745, 22.448], [8.549, 0.899, 22.963], [6.138, 4.487, 23.908], [3.043, 7.921, 21.062], [1.864, 6.233, 24.885], [5.088, 6.275, 22.505], [6.75, 4.414, 19.9], [1.466, 6.248, 21.257], [3.241, 7.705, 18.929], [1.912, 9.967, 17.07], [4.611, 2.888, 18.975], [8.527, 8.029, 22.959], [9.549, 0.985, 24.663], [0.424, 7.995, 21.681], [0.021, 8.91, 17.265], [6.137, 0.987, 23.915], [8.335, 2.734, 25.01], [3.193, 7.985, 24.846], [7.026, 6.239, 23.29], [1.316, 3.492, 16.977], [1.476, 6.743, 19.22], [1.864, 9.731, 24.888], [4.11, 7.996, 22.986], [7.027, 2.736, 23.29], [1.368, 2.606, 21.408], [8.333, 6.229, 25.005], [3.576, 4.878, 20.898], [8.772, 1.293, 18.718], [3.103, 8.362, 17.079], [3.098, 1.055, 21.06], [9.55, 4.485, 24.65], [0.562, 0.827, 17.802], [0.127, 2.64, 18.488], [3.189, 0.983, 24.836], [0.112, 2.727, 23.947], [9.49, 4.4, 18.523], [7.027, 9.737, 23.293], [8.526, 4.432, 22.87], [2.616, 6.28, 23.034], [8.332, 9.731, 25.016], [0.111, 6.232, 23.949], [0.111, 9.731, 23.958], [6.136, 7.987, 23.917], [0.824, 4.48, 25.723], [4.149, 4.527, 22.955], [4.154, 0.989, 23.025], [10.012, 6.311, 18.336], [8.51, 4.439, 20.767], [4.944, 4.916, 19.386], [7.617, 6.333, 21.38], [9.549, 7.985, 24.659], [8.895, 7.968, 20.928], [3.191, 4.487, 24.835], [9.938, 6.067, 20.437], [2.65, 2.698, 23.028], [2.544, 9.749, 22.959], [7.676, 9.704, 21.278], [2.902, 4.977, 15.136], [6.747, 6.868, 17.598], [5.054, 9.747, 22.462], [0.823, 0.985, 25.732], [8.93, 0.858, 20.911], [4.986, 10.172, 15.045], [6.099, 5.059, 17.494], [7.74, 9.404, 17.59], [1.863, 2.732, 24.883], [0.822, 7.979, 25.73], [5.206, 7.029, 19.028], [1.46, 9.606, 21.088], [1.867, 2.62, 19.476], [2.35, 9.624, 19.236], [0.952, 4.461, 21.834], [8.321, 7.277, 18.906], [8.644, 3.393, 13.119], [8.936, 2.08, 14.15], [5.419, 3.377, 13.497], [9.904, 9.618, 19.963], [9.969, 2.785, 20.465], [5.17, 0.306, 19.418], [2.176, 5.027, 16.663], [3.804, 1.299, 19.274], [6.203, 8.678, 13.266], [4.928, 6.1, 13.648], [9.261, 10.244, 17.533], [7.42, 5.29, 14.415], [5.833, 0.807, 12.687], [8.857, 0.854, 12.488], [7.31, 1.536, 14.565], [9.144, 0.606, 16.012], [1.246, 9.796, 12.848], [3.281, 0.946, 17.604], [10.092, 5.475, 14.476], [3.378, 5.446, 17.967], [6.23, 5.026, 11.336], [7.645, 2.51, 21.34], [5.062, 8.532, 14.548], [0.431, 0.788, 21.63], [2.072, 0.122, 15.196], [6.834, 2.55, 17.355], [6.074, 4.937, 13.206]]}, "structure_after_r2SCAN": {"cell_angstrom": [10.5, 10.5, 31.0], "elements": "O O Si O Si Si Si O O O O Si O O O O O O O Si O Si O Si O Si Si O O Si O Si O O O O O Si O O Si O Si Si O O Si O O O O Si Si O O O Si O Si O O O O O O O O Si O Si Si O O O O O Hf O O Hf Hf Hf O O Hf O O O O O Hf O O Hf Hf Hf Hf O O O O O Hf O Hf O O O Hf O O O O O O O Hf Hf Hf Hf Hf O Hf Hf O O O O O O Hf O O Hf O O O Hf O O Hf O O O O O Mo O O O O Mo Mo O O Mo O Ba O O O O O O O O O Mo O O Ba Mo", "tags": "1010111001001001011010101001001001000011101110100000010011100111011000101121211111112112222112121211112112212112222211111121211111112111122111111111111111111111111111111111", "positions_angstrom": [[3.412, 1.34, 10.135], [4.858, 1.587, 7.737], [6.104, 6.233, 10.275], [4.294, 5.002, 6.815], [1.471, 4.658, 10.611], [2.316, 1.871, 11.267], [1.739, 0.589, 13.725], [9.667, 4.363, 6.219], [8.791, 8.791, 8.363], [2.398, 3.472, 11.19], [9.619, 6.216, 7.883], [8.195, 3.984, 6.84], [2.588, 8.224, 11.06], [8.882, 0.385, 5.268], [7.023, 5.058, 6.484], [0.363, 4.073, 9.551], [2.601, 3.229, 6.004], [2.847, 1.341, 12.707], [8.99, 2.602, 10.65], [2.325, 1.642, 6.104], [9.163, 3.357, 15.623], [7.65, 1.052, 6.114], [1.294, 7.216, 13.24], [9.894, 7.629, 8.619], [0.497, 1.618, 13.922], [5.708, 5.776, 7.072], [1.197, 8.036, 6.343], [9.221, 6.837, 12.56], [0.794, 8.129, 7.941], [0.125, 5.529, 6.789], [7.323, 7.269, 10.625], [8.999, 10.402, 8.368], [2.305, 1.253, 7.707], [6.203, 7.587, 15.807], [0.942, 1.291, 5.362], [7.701, 0.554, 7.666], [5.988, 5.991, 8.66], [3.509, 1.893, 8.614], [3.56, 8.386, 13.584], [9.034, 6.016, 16.437], [3.33, 7.148, 10.09], [0.524, 9.231, 5.491], [9.05, 4.946, 15.235], [2.233, 8.389, 12.672], [0.617, 5.172, 11.853], [8.339, 3.732, 8.437], [0.138, 6.146, 13.029], [3.242, 3.494, 8.624], [4.696, 9.592, 7.18], [5.389, 7.23, 6.41], [7.774, 2.646, 6.061], [4.857, 0.524, 6.479], [4.173, 8.086, 7.088], [8.72, 5.195, 10.53], [3.883, 7.493, 8.582], [3.593, 0.827, 5.495], [9.255, 3.904, 9.771], [1.297, 6.03, 16.433], [8.8, 6.721, 11.019], [1.544, 5.079, 7.449], [6.196, 0.616, 5.58], [0.809, 1.358, 10.989], [4.731, 6.852, 10.828], [9.998, 7.448, 10.202], [0.556, 6.672, 5.722], [9.22, 0.205, 9.912], [2.385, 5.836, 9.986], [10.387, 0.167, 5.848], [2.803, 8.039, 6.227], [2.924, 4.26, 7.219], [9.682, 1.205, 11.092], [10.269, 0.291, 7.458], [5.624, 2.538, 22.186], [9.124, 0.715, 22.711], [6.716, 4.266, 23.657], [3.634, 7.706, 20.767], [2.442, 6.012, 24.633], [5.672, 6.045, 22.243], [7.198, 4.182, 19.705], [2.055, 5.998, 20.986], [3.723, 7.484, 18.567], [2.32, 9.803, 16.882], [4.95, 2.933, 18.558], [9.111, 7.786, 22.706], [10.127, 0.764, 24.411], [0.976, 7.886, 21.248], [0.468, 8.778, 16.897], [6.715, 0.766, 23.664], [8.913, 2.514, 24.758], [3.771, 7.764, 24.595], [7.604, 6.018, 23.038], [1.802, 3.342, 16.88], [2.006, 6.438, 18.928], [2.442, 9.51, 24.637], [4.713, 7.765, 22.744], [7.605, 2.515, 23.039], [1.861, 2.351, 21.232], [8.911, 6.008, 24.754], [4.076, 4.778, 20.612], [9.233, 1.18, 18.55], [3.602, 8.219, 16.69], [3.668, 0.8, 20.781], [10.128, 4.264, 24.398], [1.031, 0.615, 17.707], [0.614, 2.429, 18.321], [3.767, 0.762, 24.584], [0.69, 2.506, 23.695], [9.903, 4.161, 18.332], [7.605, 9.516, 23.042], [9.092, 4.209, 22.614], [3.193, 6.097, 22.779], [8.91, 9.51, 24.764], [0.689, 6.012, 23.698], [0.689, 9.51, 23.706], [6.714, 7.766, 23.665], [1.402, 4.259, 25.471], [4.713, 4.316, 22.699], [4.758, 0.775, 22.788], [10.511, 6.041, 18.13], [9.008, 4.221, 20.514], [5.491, 4.862, 19.116], [8.168, 6.12, 21.12], [10.127, 7.764, 24.407], [9.435, 7.755, 20.657], [3.769, 4.266, 24.583], [10.504, 5.81, 20.229], [3.224, 2.443, 22.779], [3.177, 9.528, 22.724], [8.227, 9.478, 21.08], [3.171, 4.639, 14.817], [7.273, 6.864, 17.407], [5.642, 9.526, 22.202], [1.401, 0.764, 25.48], [9.424, 0.643, 20.632], [5.173, 10.127, 15.074], [6.652, 5.027, 17.313], [8.177, 9.085, 17.31], [2.441, 2.511, 24.631], [1.4, 7.758, 25.478], [5.709, 6.972, 18.8], [2.227, 9.383, 20.89], [2.386, 2.419, 19.314], [2.761, 9.285, 18.928], [1.574, 4.234, 21.637], [8.865, 7.044, 18.732], [8.695, 3.226, 13.11], [9.11, 1.945, 14.163], [5.606, 3.301, 13.555], [10.061, 9.438, 19.393], [10.501, 2.6, 20.309], [5.799, 0.492, 19.136], [2.626, 4.856, 16.409], [4.306, 1.318, 19.017], [6.231, 8.626, 13.241], [5.15, 6.011, 13.663], [9.676, 9.991, 17.44], [7.661, 5.209, 14.361], [5.95, 0.725, 12.761], [9.025, 0.73, 12.478], [7.532, 1.321, 14.606], [9.504, 0.574, 16.015], [1.385, 9.757, 12.846], [3.744, 0.757, 17.451], [10.328, 5.264, 14.309], [3.942, 5.411, 17.564], [6.303, 4.948, 11.312], [8.155, 2.287, 21.077], [5.193, 8.472, 14.614], [0.947, 0.449, 21.231], [2.385, 0.159, 15.094], [7.297, 2.398, 17.34], [6.274, 4.838, 13.206]]}, "run_times": ["melt and quench of 2 cells with the learned potential PET-MAD, 64 runs (172 atoms): 2,215 to 5,011 s each on 4 vCPUs (AMD EPYC, Intel Xeon).", "r²SCAN relaxation, 128 runs (172 atoms): 112 to 2,247 s each on 16 vCPUs (AMD EPYC, Intel Xeon).", "HSE06 single point, 4 runs (172 atoms): 556 to 752 s each on 16 vCPUs (AMD EPYC, Intel Xeon)."]}